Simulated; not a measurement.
{"formula": "Y5ScPd6", "space_group": "Immm", "property": "electric field gradients and quadrupole couplings", "method": {"name": "r²SCAN", "program": "our DFT code", "known_error": "In our tests on 74 crystals, 83 quadrupole couplings of various elements lay typically 10% from the measured ones, and within 25% four times in five, though small ones can be far off."}, "notes": ["The gradients are for atoms at rest. Vzz is the tensor's principal value of largest size. A coupling is the size of eQVzz/h, for the isotope's tabulated quadrupole moment Q (Stone, IAEA, INDC(NDS)-0833, 2021). A site's number counts its element's sites in the structure's order."], "caution": "Some of these results are doubtful; see the notes after them.", "values": {"sites": {"Y1": {"Vzz_1e21_V_per_m2": -2.6, "asymmetry": 0.06}, "Y2": {"Vzz_1e21_V_per_m2": -1.31, "asymmetry": 0.85}, "Y3": {"Vzz_1e21_V_per_m2": null}, "Sc": {"Vzz_1e21_V_per_m2": -0.42, "asymmetry": 0.65, "Vzz_axis": "along c", "isotope": "45Sc", "quadrupole_coupling_size_MHz": 2.21, "highest_NQR_line_MHz": 0.452}, "Pd1": {"Vzz_1e21_V_per_m2": -2.14, "asymmetry": 0.81, "isotope": "105Pd", "quadrupole_coupling_size_MHz": 34.1, "highest_NQR_line_MHz": 9.31}, "Pd2": {"Vzz_1e21_V_per_m2": -1.76, "asymmetry": 0.21, "isotope": "105Pd", "quadrupole_coupling_size_MHz": 28.0, "highest_NQR_line_MHz": 8.34}}}, "structure": {"cell": {"a": 4.894, "b": 6.941, "c": 14.726}, "sites": [["Y", "2a", 0, 0, 0], ["Y", "4i", 0, 0, 0.3344], ["Y", "4j", 0.5, 0, 0.1668], ["Sc", "2d", 0.5, 0, 0.5], ["Pd", "4h", 0, 0.2377, 0.5], ["Pd", "8l", 0, 0.2599, 0.1594]], "relaxed_in": "r²SCAN", "starting_structure": "a calculated one from the Alexandria database"}, "ground_state": {"method": "r²SCAN", "program": "our DFT code", "energy_above_hull_meV_per_atom": 39, "magnetic_order": "none"}, "notes_on_the_results": {"notes": ["In 10²¹ V/m², Vzz comes out as −0.14 (asymmetry 0.66) at Y3. That isn't given as a value, since it changes much with the k-points.", "At Sc, a coarser mesh of k-points changes the gradient by 11%.", "The gradient at Pd1 and Pd2 is what is left of large parts that cancel. In our repeats of gradients over 0.3 × 10²¹ V/m² that passed our other checks, our DFT code's and VASP's sizes differed by over a quarter at 3 of 36 sites of Pd and 12 of 55 of Pt.", "At Y1, Y2, Pd1 and Pd2, a coarser mesh of k-points may change the gradient by up to a quarter, or by 0.04 × 10²¹ V/m² where it is small.", "Where the asymmetry is near 1, Vzz's sign and axis say little."]}, "run_times": {"this_property": ["Our DFT code, r²SCAN single point with electric field gradients, 2 runs (12 atoms): 11 s (360 k-points) and 20 s (960 k-points) on 16 vCPUs (AMD EPYC)."]}}